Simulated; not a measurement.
{"step": "Mo(PF3)3* → Mo(PF3)2* + PF3*", "face": "β-Mo₂N(001)", "about": "Part of a network of reactions for the thermal atomic layer deposition of Mo2N on itself. The slab was cut from the crystal at rev-vdW-DF2's lattice (a = 4.244, c = 7.987 Å), and is 10.3 Å thick, with its lowest 67% of atoms held and Mo and N outermost. In rev-vdW-DF2 it had the lowest surface energy of 12 endings with the film's own formula, of 8 low-index faces that aren't polar, each in its smallest cell. In rev-vdW-DF2's tests of this slab with Cl, CO and an adatom, a finer k-mesh than the energies' moved an energy of adsorption by up to 0.03 eV (1.3%), a wider cell (where the site was the same) by 0.01 eV (0.4%), and more held layers by 0.01 eV (0.6%), where the percentages are of those energies' mean size. In rev-vdW-DF2 3.5% of the bulk crystal's phonon modes are imaginary, down to 125i cm⁻¹, so it may distort, though this slab didn't. By that functional's static energies this ending would take up more N wherever the film is stable, so a lone fragment here binds to a face that would probably be partly covered. Vibrations are taken on a rigid slab, so by the reduced mass the stretch of a bond to one of its N, other than H's, can be a quarter or more too low. The film is taken to be this form of the crystal, though it may grow in another, or be amorphous.", "method": "Plane-wave PAW DFT in our DFT code. rev-vdW-DF2 made the structures and vibrations, from starts that learned potentials proposed, and r²SCAN+rVV10, optB88-vdW and RPBE are single points on those structures. optB88-vdW is close kin to rev-vdW-DF2, so their agreement shows little, and RPBE has no dispersion, so it binds large fragments too weakly. A star marks what is adsorbed. Each fragment is alone in its cell on a clean face, where a film that grows is crowded and rough. Energies are electronic, with no zero-point energy unless they say so. The slab is Mo108N54, with its lowest 108 atoms held, in a cell of 1.62 nm² by 27.5 Å, with a dipole correction. Its k-mesh is 2×2 shifted for structures and 2×2 shifted for energies, which are extrapolated from a Gaussian smearing of 0.2 eV. Each energy had a search for lower electronic states. rev-vdW-DF2's also tested for a magnet, and the other methods have spin only where it found one. Wavenumbers are with the slab held still, so by the reduced mass the stretch of a bond to one of its atoms is too low, by up to about half where that atom is much the lighter. Reactants and products are each at their lowest found, and apart, from runs that aren't among those timed here. Atoms count as bonded within 1.22 times the sum of their covalent radii plus 0.1 Å, and hollows of different stacking aren't told apart.", "search": "The learned potential PET-MAD began 36 scans and 80 guesses with the bonds half made, and refined the lowest, which it also tried at 24 other places. Another learned potential climbed from 32 copies of the lowest tops. DFT tried 3 of the lowest paths, and a lower one may exist. Moves between sites and conformers are taken to be faster than the step. One calculator jumped between all these structures, which is the likely cause of any warning on its trajectory's energy.", "known_errors": ["Against 15 barriers of small molecules on Ru, Rh, Ir and NiAl, derived from measurements (three are those of functionals that match molecular beams, one of them RPBE), the mean absolute error was 0.41 eV (46% of the mean size) in rev-vdW-DF2, 0.50 (55%) in r²SCAN+rVV10, 0.35 (39%) in optB88-vdW and 0.16 (18%) in RPBE. On average rev-vdW-DF2 put the 7 from the gas 0.56 eV (77%) too low, the 5 splittings on the surface 0.29 eV (31%) too low and the 3 recombinations 0.28 eV (22%) too high. In rev-vdW-DF2, 29 differences between them of over 0.2 eV (0.87 on average) were 58% off, and 86% had the right sign. So rev-vdW-DF2 missed our pass mark (0.2 eV and 25%, with differences under 50% off and 85% right in sign). RPBE met it. Trends between faces are barely tested. No measured case had a halogen, a precursor or a large ligand, or was on Mo or a silicide.", "In all 26 whole reactions that were checked against tabulated enthalpies (of metal halides, carbonyls and RuO₄), all four methods put the way from the gaseous precursor to the film too far uphill, by a mean 1.6 to 1.9 eV a molecule (47% to 57% of the mean size). Their spread doesn't show this error, and how it's shared among the steps is unknown.", "A random 162 steps were searched again on PET-MAD alone, about three times as hard and from another seed. In rev-vdW-DF2 its top was over 0.1 eV lower (about 14% of a typical barrier) in 24, and that much higher in 11. Only 10 of the lower ones were converged saddles that lead to the products, and those were at most 0.5 eV lower.", "As a test of the program alone, VASP made r²SCAN+rVV10 single points on the same structures for 1099 steps of smaller fragments without spin. Its barriers differed from our DFT code's by a mean 0.004 eV (0.6% of their mean size), and by at most 0.03."], "outcome": "The top is a saddle that was converged on DFT's forces, with a negative curvature along its mode. DFT relaxations from its two sides gave the structures before and after it. Those could stop at 0.05 eV/Å, so either may be a shelf and no true minimum.", "top_above_the_reactants_eV": {"rev-vdW-DF2": 0.32, "r²SCAN+rVV10": 0.33, "optB88-vdW": 0.36, "RPBE": 0.71, "range": "0.39 eV, 91% of their mean size (0.04 eV without RPBE)"}, "reaction_energy_eV": {"rev-vdW-DF2": -0.15, "r²SCAN+rVV10": -0.21, "optB88-vdW": -0.12, "RPBE": 0.61, "range": "0.82 eV, 301% of their mean size (0.09 eV without RPBE)", "signs": "differ, but only by RPBE's"}, "rates": {"about": "By transition-state theory, at kT/h over the highest in free energy of the top and the two sides, with no tunnelling, diffusion or count of equivalent paths. Where two fragments meet, a constant is per site, and is to be multiplied by both coverages. The adsorbate's atoms vibrate harmonically on a rigid slab, with imaginary modes and those under 50 cm⁻¹ raised to that, which understates the entropy of what is loosely bound.", "°C": [200, 300, 400], "forward": {"rev-vdW-DF2_zero_point_change_to_the_top_eV": -0.05, "rev-vdW-DF2_prefactor_over_the_top_at_300_°C_per_s": "1.5e+12", "log10_rate_constant_per_s": {"rev-vdW-DF2": [9.2, 9.8, 10.2], "r²SCAN+rVV10": [9.2, 9.7, 10.1], "optB88-vdW": [8.8, 9.4, 9.9], "RPBE": [5.1, 6.4, 7.3], "range": [4.1, 3.4, 2.9], "range_without_RPBE": [0.4, 0.4, 0.3]}}, "backward": {"rev-vdW-DF2_zero_point_change_to_the_top_eV": 0.0, "rev-vdW-DF2_prefactor_over_the_top_at_300_°C_per_s": "1.4e+13", "log10_rate_constant_per_s": {"rev-vdW-DF2": [8.1, 9.0, 9.6], "r²SCAN+rVV10": [7.4, 8.4, 9.1], "optB88-vdW": [8.0, 8.9, 9.5], "RPBE": [12.1, 12.3, 12.4], "range": [4.7, 3.9, 3.3], "range_without_RPBE": [0.7, 0.6, 0.5]}}}, "in_rev-vdW-DF2": {"apart": {"Mo(PF3)3*": "Mo to 4 Mo and 1 N; P to 1 Mo; F to 1 Mo", "Mo(PF3)2*": "Mo to 3 Mo and 1 N; F to 1 Mo (×4)", "PF3*": "F to 1 Mo; P to 2 Mo"}, "along_the_path": {"before": {"eV_against_the_top_on_the_structures_mesh": -0.29, "parting_Mo1–P11_Å": 2.95, "bonded": "Mo to 4 Mo; P to 1 Mo (×3); F to 1 Mo"}, "top": {"eV_against_the_top_on_the_structures_mesh": 0.0, "parting_Mo1–P11_Å": 3.85, "bonded": "Mo to 4 Mo; P to 1 Mo (×2); P to 3 Mo; F to 1 Mo (×2)"}, "after": {"eV_against_the_top_on_the_structures_mesh": -1.71, "parting_Mo1–P11_Å": 4.21, "bonded": "Mo to 4 Mo; P to 1 Mo (×2); P to 4 Mo; F to 1 Mo (×2)"}}, "at_the_top": {"bonds_to_the_slab_Å": {"Mo1–Mo(s)": [2.48, 2.64, 2.92, 2.92], "P3–Mo(s)": [3.01], "P7–Mo(s)": [3.0], "P11–Mo(s)": [2.33, 2.81, 2.9], "F12–Mo(s)": [2.35], "F13–Mo(s)": [2.29]}, "own_bonds_Å": {"Mo1–P3": 2.32, "F2–P3": 1.6, "P3–F4": 1.6, "P3–F5": 1.61, "Mo1–P7": 2.33, "F6–P7": 1.6, "P7–F8": 1.61, "P7–F9": 1.62, "F10–P11": 1.6, "P11–F12": 1.75, "P11–F13": 1.75}, "bader_charge_e": -1.2, "bader_charges_e": {"Mo1": 0.33, "F2": -0.81, "P3": 2.05, "F4": -0.79, "F5": -0.81, "F6": -0.79, "P7": 2.02, "F8": -0.81, "F9": -0.81, "F10": -0.79, "P11": 1.55, "F12": -0.77, "F13": -0.76}, "work_function_eV": {"clean": 4.16, "with_it": 5.1}, "d_band_centre_of_the_bonded_atoms_when_clean_eV": -0.32, "largest_move_of_a_slab_atom_Å": 0.2, "wavenumbers_cm-1": "23i 29 32 40 52 62 79 85 100 103 127 145 167 177 186 191 201 214 215 250 274 294 315 324 331 344 359 431 445 473 479 503 696 714 718 749 755 764 799", "structure_Å": "Mo1 0.00 0.00 1.53; F2 -0.82 -3.03 2.90; P3 0.31 -1.90 2.83; F4 0.48 -1.75 4.41; F5 1.55 -2.92 2.68; F6 -1.93 0.32 4.33; P7 -1.98 0.23 2.73; F8 -3.09 -0.94 2.68; F9 -3.04 1.45 2.60; F10 3.59 -0.13 3.12; P11 3.84 0.30 1.60; F12 5.56 0.13 1.86; F13 4.13 1.97 2.01; Mo(s) 2.35 0.24 -0.19; Mo(s) -1.92 0.20 -0.27; Mo(s) 0.10 2.32 -0.23; Mo(s) 0.14 -1.79 -0.17; Mo(s) 4.38 2.35 -0.24; Mo(s) 4.37 -1.87 -0.25; Mo(s) 6.43 0.22 -0.32"}}, "notes": ["Whatever has over nine atoms other than H is in a wider cell than the rest. Each energy is taken against its own cell's clean slab.", "Past the top further bonds part, to give Mo(PF3)2* + PF* + 2 F*, so the path doesn't end at the equation's products, and any backward rate follows only from detailed balance."], "run_times": ["a search for a fragment's poses with the learned potential PET-MAD (175 atoms): 2,232 s on 16 vCPUs (AMD EPYC).", "a search for a step's saddles with the learned potential PET-MAD (175 atoms): 8,050 s on 16 vCPUs (Intel Xeon).", "rev-vdW-DF2 search for a saddle and its ends in our DFT code, with the learned potential PET-MAD choosing the steps, 4 runs (175 atoms): 2,486 to 9,864 s each on 16 vCPUs (AMD EPYC, Intel Xeon).", "rev-vdW-DF2 relaxation of a slab in our DFT code (162 atoms): 446 s on 16 vCPUs (Intel Xeon).", "rev-vdW-DF2 single point on a slab in our DFT code, with a search for lower electronic states, 3 runs (162 to 175 atoms): 73 to 1,589 s each on 16 vCPUs (AMD EPYC, Intel Xeon).", "r²SCAN+rVV10 single point on a slab in our DFT code, with a search for lower electronic states, 2 runs (162 to 175 atoms): 229 to 423 s each on 16 vCPUs (AMD EPYC).", "optB88-vdW single point on a slab in our DFT code, with a search for lower electronic states, 2 runs (162 to 175 atoms): 88 to 259 s each on 16 vCPUs (Intel Xeon).", "RPBE single point on a slab in our DFT code, with a search for lower electronic states, 2 runs (162 to 175 atoms): 62 to 68 s each on 16 vCPUs (AMD EPYC).", "searches for saddles and their ends with a learned potential, and not DFT (175 atoms): 30 s on one shared H100.", "rev-vdW-DF2 force constants of an adsorbate by finite differences in our DFT code, 3 runs (175 atoms): 1,202 to 3,199 s each on 16 vCPUs (AMD EPYC, Intel Xeon)."]}